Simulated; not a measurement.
{"formula": "Sr6PdPt", "space_group": "R-3", "property": "optical response and colour of a metal", "method": {"name": "r²SCAN", "program": "dft", "known_error": "In our tests on 21 metals, its reflectance near 633 nm missed the measured one by 4 percentage points in the median, but by 19 to 28 in copper, TiN and AuAl₂, and in an earlier test by 38 in VN."}, "notes": ["The spectrum is that of independent particles, without local fields or spin–orbit coupling. The free electrons' damping isn't calculated, but taken as 0.1 eV. The transitions between bands are smeared by 0.1 eV, and their lifetimes, which would smooth peaks and dips, are left out.", "A reflectance is a flat surface's at normal incidence, and the colour is that of its mirror reflection in daylight. They and ε are means over polarisations. The film is free-standing and has that mean ε, and the sunlight is AM1.5G. The sphere is far smaller than the wavelength, and a value for a range is a mean over photon energy.", "The lowest plasmon is taken as the first energy at which ε₁ rises through zero with an ε₂ under 2, or under 5 if that zero is sharp. The strongest peak of energy loss can lie far higher."], "structure": {"cell": {"a": 7.454, "c": 21.514}, "sites": [["Sr", "18f", 0.0029, 0.3465, 0.2493], ["Pd", "3a", 0, 0, 0], ["Pt", "3b", 0, 0, 0.5]], "relaxed_in": "r²SCAN", "starting_structure": "a calculated one from the Alexandria database"}, "values": {"unscreened_plasma_energy_of_free_electrons_eV": 2.08, "polarisation_of_plasmon_and_onset": "none, as they are those of the mean ε", "lowest_plasmon_eV": 5.21, "interband_onset_eV": null, "reflectance_percent": {"450 nm": 45, "550 nm": 61, "633 nm": 67, "650 nm": 67}, "permittivity_at_633_nm": {"ε1": -7.8, "ε2": 6.8}, "interband_ε2": {"0.5 eV": 50, "0.75 eV": 32, "1 eV": 26, "1.25 eV": 21, "1.5 eV": 15, "2 eV": 6.2, "3 eV": 3.1, "5 eV": 2.0}, "plasmonic_quality_−ε1/ε2_at_633_nm": 1.1, "colour_CIELAB": {"L*": 82, "a*": 0, "b*": 15, "C*": 15}, "sunlight_absorbed_by_an_opaque_piece_percent": 40, "daylight_through_a_10_nm_film_percent": 58, "width_of_hyperbolic_range_eV": 0.0, "absorption_of_a_small_sphere_in_water_um2_per_um3": {"400 to 700 nm": 55, "700 to 1350 nm": 7.6}, "mean_interband_ε2_from_800_to_2500_nm": 27}, "ground_state": {"method": "r²SCAN", "program": "dft", "energy_above_hull_meV_per_atom": 11, "magnetic_order": "none"}, "notes_on_the_results": {"notes": ["With the transitions between bands, the lowest plasmon lies at 5.21 eV, where the mean ε₁ rises through zero and ε₂, with the free electrons' part, is 1.8. By axis, the lowest plasmons are: 5.27 eV across c and 5.15 eV along c.", "The mean ε₂ of the transitions between bands is already over 1 at 0.3 eV, the lowest energy that is looked at, so no onset is given. A clear window, in which it stays under 1 just above the plasmon, is looked for only where the plasmon lies under 5 eV.", "Between 0.5 and 5 eV, a small sphere of it in water absorbs with its most prominent peak at 4.84 eV, where its cross-section for each volume is 78 μm² per μm³ and ε is −0.44 + 2.4i. The sphere's plasmon needs ε₁ near −3.5 and a small ε₂.", "From 7.43 eV to 7.83 eV, ε₁ is negative for one polarisation and positive for another, and that is the widest of several such stretches. But to count as hyperbolic it has to be larger in size than ε₂ in both, and no such range is 0.05 eV wide. Within that stretch it comes nearest at 7.68 eV, where ε is 0.09 + 1.2i across c and −0.09 + 1.3i along c."]}, "run_times": {"this_property": ["r²SCAN single point with independent-particle optics (8 atoms, 200 k-points, 179 bands, k·p interpolation between the k-points): 2.1 min on 4 vCPUs (AMD EPYC)."]}}